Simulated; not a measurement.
{"series": "CH3C(O)2CHC(CH3)O*, on the clean faces of conductors", "what_changes": "the face", "about": "These values are gathered from the members' own records, and the series may have further members that aren't given here. A pair of members is compared in the methods that have both. The methods disagree on it if two put it in opposite orders, each by more than any stated margin, and it's otherwise too close to tell if one is within that margin. Signs are counted likewise. A percentage is null where the mean size is within the margin. Agreement between methods doesn't show that they're right.", "quantities": [{"quantity": "the energy of 5 CH4(g) + 3 H2O(g) → CH3C(O)2CHC(CH3)O* + 9.5 H2(g), in eV", "methods_and_checks": ["Plane-wave PAW DFT. rev-vdW-DF2 made the structures and vibrations, from starts that learned potentials proposed, and r²SCAN+rVV10, optB88-vdW and RPBE are single points on those structures. optB88-vdW is close kin to rev-vdW-DF2, so their agreement shows little, and RPBE has no dispersion, so it binds large fragments too weakly. A star marks what is adsorbed. Each fragment is alone in its cell on a clean face, where a film that grows is crowded and rough. Energies are electronic, with no zero-point energy unless they say so. Against 9 binding energies of H, O and small molecules on Ru, Rh and Ir, derived from measurements, the mean absolute error was 0.33 eV (29% of the mean size) in rev-vdW-DF2, 0.49 (43%) in r²SCAN+rVV10, 0.33 (29%) in optB88-vdW and 0.29 (25%) in RPBE. In rev-vdW-DF2, all of them were too strong. RPBE's error is mostly that of NH₃ and two alkanes, which it binds too weakly or not at all. In rev-vdW-DF2, 7 differences between them of over 0.2 eV (0.61 on average) were 25% off, and 100% had the right sign. So rev-vdW-DF2 missed our pass mark (0.2 eV and 25%, with differences under 50% off and 85% right in sign). Trends between faces are barely tested. No measured case had a halogen, a precursor or a large ligand, or was on Mo or a compound."], "members": [{"member": "Co(0001)", "rev-vdW-DF2": 4.53, "r²SCAN+rVV10": 4.35, "optB88-vdW": 4.37, "RPBE": 7.6}, {"member": "Cu(111)", "rev-vdW-DF2": 5.99, "r²SCAN+rVV10": 6.05, "optB88-vdW": 5.69, "RPBE": 8.75}, {"member": "Ir(100)", "rev-vdW-DF2": 4.21, "r²SCAN+rVV10": 4.48, "optB88-vdW": 4.1, "RPBE": 7.28}, {"member": "Ir(111)", "rev-vdW-DF2": 4.8, "r²SCAN+rVV10": 5.11, "optB88-vdW": 4.64, "RPBE": 7.53}, {"member": "Ir(211)", "rev-vdW-DF2": 4.16, "r²SCAN+rVV10": 4.53, "optB88-vdW": 4.03, "RPBE": 6.76}, {"member": "Mo(110)", "rev-vdW-DF2": 1.72, "r²SCAN+rVV10": 2.0, "optB88-vdW": 1.56, "RPBE": 4.84}, {"member": "Mo(111)", "rev-vdW-DF2": 1.68, "r²SCAN+rVV10": 1.98, "optB88-vdW": 1.48, "RPBE": 4.55}, {"member": "Mo(321)", "note": "In DFT 1 of its 5 starts didn't stay whole, and the lowest of those became acac* + O*, so this minimum may be a high and short-lived one, whose energy is no guide to how strongly the face binds it.", "rev-vdW-DF2": 1.38, "r²SCAN+rVV10": 1.65, "optB88-vdW": 1.11, "RPBE": 4.01}, {"member": "Ni(111)", "note": "In DFT 1 of its 5 starts didn't stay whole, and the lowest of those became acac* + O*, so this minimum may be a high and short-lived one, whose energy is no guide to how strongly the face binds it.", "rev-vdW-DF2": 5.23, "r²SCAN+rVV10": 5.01, "optB88-vdW": 5.04, "RPBE": 8.24}, {"member": "Pt(111)", "rev-vdW-DF2": 6.15, "r²SCAN+rVV10": 6.46, "optB88-vdW": 5.99, "RPBE": 8.85}, {"member": "Rh(100)", "rev-vdW-DF2": 4.54, "r²SCAN+rVV10": 4.76, "optB88-vdW": 4.36, "RPBE": 7.52}, {"member": "Rh(111)", "rev-vdW-DF2": 5.24, "r²SCAN+rVV10": 5.57, "optB88-vdW": 5.03, "RPBE": 8.06}, {"member": "Rh(211)", "rev-vdW-DF2": 4.52, "r²SCAN+rVV10": 4.67, "optB88-vdW": 4.38, "RPBE": 7.77}, {"member": "Ru(0001)", "rev-vdW-DF2": 4.09, "r²SCAN+rVV10": 4.42, "optB88-vdW": 3.96, "RPBE": 7.04}, {"member": "Ru(10-11)", "rev-vdW-DF2": 3.27, "r²SCAN+rVV10": 3.57, "optB88-vdW": 3.14, "RPBE": 6.33}, {"member": "Ru(10-15)", "rev-vdW-DF2": 3.04, "r²SCAN+rVV10": 3.25, "optB88-vdW": 2.92, "RPBE": 6.28}], "agreement": {"margin": 0.05, "all methods but RPBE": {"on_each_member's_sign": {"agree": 16, "disagree": 0}, "on_each_pair's_order": {"agree": 110, "disagree": 4, "too_close_to_tell": 6}}, "all methods": {"on_each_member's_sign": {"agree": 16, "disagree": 0}, "on_each_pair's_order": {"agree": 105, "disagree": 10, "too_close_to_tell": 5}}, "r²SCAN+rVV10 against rev-vdW-DF2": {"on_each_member's_sign": {"agree": 16, "disagree": 0}, "on_each_pair's_order": {"agree": 110, "disagree": 4, "too_close_to_tell": 6}, "mean_difference": 0.207, "mean_absolute_difference_as_percent_of_the_mean_size": 6.4, "mean_absolute_difference_in_changes_between_members_as_percent_of_their_mean_size": 10.5}, "optB88-vdW against rev-vdW-DF2": {"on_each_member's_sign": {"agree": 16, "disagree": 0}, "on_each_pair's_order": {"agree": 114, "disagree": 0, "too_close_to_tell": 6}, "mean_difference": -0.172, "mean_absolute_difference_as_percent_of_the_mean_size": 4.3, "mean_absolute_difference_in_changes_between_members_as_percent_of_their_mean_size": 3.5}, "RPBE against rev-vdW-DF2": {"on_each_member's_sign": {"agree": 16, "disagree": 0}, "on_each_pair's_order": {"agree": 109, "disagree": 3, "too_close_to_tell": 8}, "mean_difference": 2.93, "mean_absolute_difference_as_percent_of_the_mean_size": 72.6, "mean_absolute_difference_in_changes_between_members_as_percent_of_their_mean_size": 14.6}}}]}